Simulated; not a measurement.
{"film": "amorphous Ga–Zn oxide (Ga:Zn = 1:2)", "defect": "an oxygen vacancy", "series": "Oxygen vacancies in amorphous Ga–Zn oxide (Ga:Zn = 1:2), from site to site", "method": "Plane-wave PAW DFT in our DFT code, at the one k-point (¼, ¼, ¼) and at the film's own fixed lattice. r²SCAN found the structures, with the middle of a smooth cutoff at 330 eV in the searches and then at 540 eV. HSE06, DD-PBE0 and HISS are single points at those structures, at 510 eV. DD-PBE0 has 1/ε∞ = 0.302 of exact exchange, by the film's calculated ε∞, and HISS is a double range-separated hybrid. An even number of electrons was relaxed without spin, and then tested for a lower magnetic state in r²SCAN, but in the hybrids only at saddles with a narrow gap. \"HSE06, relaxed\" is no single point, but has each structure converged again in HSE06. At each charge DFT relaxed starting structures about the site, and for a full shell that stayed there a learned potential proposed more. The lowest form at the site was taken, which needn't be the lowest in the cell. Where hops were searched, it then settled, step by step, into any lower minimum that it reaches with its electrons kept, either over less than 0.2 eV or, if that minimum is no hop away, by a way no higher than its lowest hop. Values are for the settled form unless they say otherwise. A vacancy lies at that O site of the perfect film which is left over when all O are matched to those by the least movement, so it can move while trapped electrons stay on some of the same metals. An ionised one often settles at another site, and its main level then includes that move. Annealing, which wasn't done, would let an ionised one find lower sites and the glass close up further about it, and so raise its levels. A formation energy has the Fermi level at the conduction edge, counts O from ½O₂ and H from ½H₂ at rest, and has Kumagai and Oba's correction for a charge's images. A level (q/q′) is the Fermi level at which those charges tie. Levels are counted from the same method's conduction edge in the perfect cell, with its atoms at rest, so a negative one is in the gap and a positive one in the band. That edge is at Γ, from a 2×2×2 mesh. Electrons that spread over more than a quarter of the atoms are the band's, and give no value. Atoms' shares and charges, lengths and harmonic wavenumbers are r²SCAN's. A free energy adds the ideal gas and three modes for each atom that comes or goes, and no other change in the film's vibrations or edges. To see whether the glass itself had relaxed, each full shell's form was undone, with any missing O put back in the best of up to 25 holes. A form one hop away wasn't, and may include such a gain. It's the end of one of the lowest few hops, and others may end lower. In, Ga and Zn count as bonded to O within 2.65, 2.35 and 2.5 Å, and to H within 2.45, 2.2 and 2.25. A bond to O is broken or made if it passes that by 0.15 Å on both sides. Coordinates are in Å from the O, the vacant site, the H or the middle of two H.", "film's_making": "The film is modelled by 7 cubic, periodic and stoichiometric cells of 156 atoms, with no surface and no hydrogen of their own. A learned potential cooled each from a melt, at 30 K/ps from 1,900 to 700 K, at no pressure. Most compositions were cooled more slowly, but those like this one then tend to crystallise. 1 more of this film's cells was dropped for beginning to crystallise. r²SCAN relaxed the cells to zero pressure, though a cube keeps a shear stress of about 1 GPa, and aged them: it put a vacancy (neutral, and +2) or a proton at each O, or a hydride beside each metal atom, relaxed, undid that and relaxed again, and kept any form that was over 0.04 eV lower with no O–O or metal–metal bond. A wider search can still find lower ones. A sputtered or ALD film isn't made so, and its structure may differ.", "known_errors": "At 34 sites r²SCAN's search was repeated with twice the effort and another seed. Of their 60 forms, 49 kept their energy within 0.05 eV. Seven came out lower, by up to 0.4 eV (about 30% of r²SCAN's gap), and four higher, by up to 0.75. Forms in five compositions were relaxed again in cells eight times as large, in r²SCAN at the lower cutoff and with no new search. Some bare vacancies then gave their electrons to the band, and fell by 0.4 to 1.5 eV (30% of r²SCAN's gap or more), so the small cell can hold forms that a film wouldn't. They were all three neutral ones whose filled level lay within 0.3 eV of the conduction edge, three of 13 from there to 0.7, and seven of nine at +1 within 0.6, but none of 13 deeper forms. With electrons kept at the defect, 39 levels moved by 0.05 eV (root mean square; 4% of that gap), and 81 formation energies by 0.06, but 20 others, in which more than five atoms move over 0.5 Å, by 0.18 (15%). At the same structures, 16 r²SCAN levels differed in VASP by 0.04 eV, and 40 formation energies by 0.07 (root mean squares; 3 and 5% of the gap). From each method's conduction edge, 29 levels lay on average 0.57 eV higher in r²SCAN than in the RPA with G₀W₀'s edge, and 0.40 higher in HSE06 (19 and 14% of G₀W₀'s gap). DD-PBE0's and HISS's differed from the RPA's by 2 and 5% of it (root mean squares), though their gaps are 17% wider. Where the ionised vacancy barely stays at its site, how far it settles depends on the search. ", "lab_check": "We found no measured thermodynamic level or formation energy of this defect in an amorphous film, so those and their trends with composition are unchecked. In crystalline ZnO, each method makes the vacancy deep, with no stable +1 charge, as is observed. Its filled level's depth there was 32% (1.0 eV) less than its absorption peak's energy in HSE06, which misses our bar of 0.8 eV, and 9 to 11% less in DD-PBE0 and HISS. With no bar set, 53 neutral vacancies' filled levels in amorphous InGaZnO₄ were compared with the mean optical depths of states in two sorts of transistor, which were put down to vacancies only by comparison with DFT. On average HSE06's were 17 and 31% too shallow, DD-PBE0's 36 and 13% too deep, and HISS's within 15%. HSE06's gap of amorphous InGaZnO₄ is 21% under measured ones, and DD-PBE0's and HISS's are 8 to 9% over.", "cell": {"atoms": "Ga24 Zn48 O84", "side_Å": 12.61, "film's_density_g/cm³": 5.14}, "site": "cell 3, site 96 (GaZn3), an O that was chosen at random, apart from its cell's others", "that_O_in_the_perfect_film": {"its_metals_(and_how_many_O_each_has)": "Ga at 1.88 Å (4 O), Zn at 1.95 Å (4 O), Zn at 2.00 Å (4 O), Zn at 2.13 Å (5 O)", "Bader_charge_e": -1.31, "electron's_potential_energy_over_the_mean_at_O_eV": 0.03, "atoms_within_3.5_Å_xyz": "O 0.00 0.00 0.00; Ga 0.18 -0.67 -1.75; Zn -0.37 -1.33 1.38; Zn 0.07 1.88 0.68; Zn -2.07 0.26 -0.44; O -1.56 -0.40 -2.21; O -1.69 2.27 -0.05; O -2.39 -1.61 0.87; O 1.51 0.08 -2.72; O -0.12 -3.08 0.64; O 1.13 -2.32 -1.86; O 0.16 -0.82 3.10; O 1.73 2.79 0.27"}, "cell's_gap_eV": {"r²SCAN": 1.33, "HSE06": 2.56, "DD-PBE0": 3.78, "HISS": 3.45, "HSE06, relaxed": 2.59}, "calculated_static_permittivity_in_the_correction": 10.6, "charges": [{"charge": "+2", "starting_structures": "26, of which 5 went to another place or bonding", "film's_change": {"furthest_move": "Ga by 1.40 Å", "move_over_0.5_Å": "1 Ga, 3 O and 5 Zn", "bonds_broken": "5 Zn–O", "bonds_made": "2 Ga–O and 4 Zn–O"}, "atoms_within_3.5_Å_xyz": "Zn -0.25 -1.55 1.43; Zn -2.26 0.11 -0.29; Zn -0.16 2.38 0.81; O -1.79 1.98 0.08; O -2.18 -1.60 0.75; O -1.87 -0.23 -2.14; O 1.09 -0.38 -2.67; O 0.16 -0.61 2.92; Ga -0.53 -1.25 -2.81; O 0.01 -3.13 0.52; O 1.66 2.72 0.32; Zn 2.60 -1.02 -1.75", "formation_energy_eV": {"r²SCAN": 4.25, "HSE06": 4.75, "DD-PBE0": 5.84, "HISS": 5.79, "HSE06, relaxed": 4.78}, "of_which_the_images'_correction_in_r²SCAN_eV": 0.57, "a_lower_form_one_hop_away": {"hop": "the vacancy moves", "barrier_in_r²SCAN_eV": 0.55, "formation_energy_eV": {"r²SCAN": 3.79, "HSE06": 4.18, "DD-PBE0": 5.21, "HISS": 4.99, "HSE06, relaxed": 4.2}}}, {"charge": "+1", "starting_structures": "6, of which 1 gave electrons to the conduction band", "trapped_electrons": {"of_the_highest_filled_level": "Zn with 3 O has 22% (and gains 0.34 e), Zn with 3 O has 17% (and gains 0.26 e), Zn with 4 O has 6% (and gains 0.07 e)", "closest_of_those_metals": "Zn–Zn at 2.74 Å, against 2.95 in the perfect film"}, "film's_change": {"furthest_move": "Ga by 1.41 Å", "move_over_0.5_Å": "1 Ga, 3 O and 4 Zn", "bonds_broken": "5 Zn–O", "bonds_made": "2 Ga–O and 4 Zn–O"}, "trapped_electrons'_Kohn–Sham_level_eV": {"r²SCAN": -0.64, "HSE06": -1.27, "DD-PBE0": -2.33, "HISS": -1.79, "HSE06, relaxed": -1.22}, "formation_energy_eV": {"r²SCAN": 4.35, "HSE06": 4.62, "DD-PBE0": 5.24, "HISS": 5.39, "HSE06, relaxed": 4.63}, "of_which_the_images'_correction_in_r²SCAN_eV": 0.16}, {"charge": "0", "starting_structures": "35, of which 2 gave electrons to the conduction band", "trapped_electrons": {"of_the_highest_filled_level": "Zn with 3 O has 17% (and gains 0.53 e), Zn with 3 O has 12% (and gains 0.38 e), Zn with 3 O has 11% (and gains 0.33 e)", "closest_of_those_metals": "Zn–Zn at 2.43 Å, against 2.90 in the perfect film"}, "film's_change": {"furthest_move": "Ga by 1.45 Å", "move_over_0.5_Å": "1 Ga, 8 O and 7 Zn", "bonds_broken": "9 Zn–O", "bonds_made": "2 Ga–O and 4 Zn–O"}, "atoms_within_3.5_Å_xyz": "Zn -0.21 -0.88 1.08; Zn -1.69 0.47 -0.41; Zn 0.02 1.62 0.86; O 0.28 -2.71 0.66; O -1.60 2.40 0.02; O 1.14 -0.31 -2.64; O -1.93 -0.26 -2.18; O 0.29 -0.82 2.97; O -2.37 -1.99 0.61; O 1.59 2.70 0.34; Ga -0.52 -1.13 -2.93; Zn 2.61 -0.91 -1.64", "trapped_electrons'_Kohn–Sham_level_eV": {"r²SCAN": -0.84, "HSE06": -1.61, "DD-PBE0": -2.68, "HISS": -2.17, "HSE06, relaxed": -1.61}, "formation_energy_eV": {"r²SCAN": 3.88, "HSE06": 3.84, "DD-PBE0": 3.92, "HISS": 4.12, "HSE06, relaxed": 3.83}}], "level_(+2/0)_from_the_conduction_edge_eV": {"r²SCAN": -0.18, "HSE06": -0.46, "DD-PBE0": -0.96, "HISS": -0.84, "HSE06, relaxed": -0.47}, "that_level_with_the_lower_forms_one_hop_away_eV": {"r²SCAN": 0.05, "HSE06": -0.17, "DD-PBE0": -0.65, "HISS": -0.44, "HSE06, relaxed": -0.18}, "stable_charge_at_the_conduction_edge,_before_any_hop": {"r²SCAN": "0", "HSE06": "0", "DD-PBE0": "0", "HISS": "0", "HSE06, relaxed": "0"}, "those_methods_agree_on_it": true, "levels_with_every_charge_at_the_chosen_site_eV": {"(+2/+1)": {"r²SCAN": 0.1, "HSE06": -0.13, "DD-PBE0": -0.6, "HISS": -0.4, "HSE06, relaxed": -0.15}, "(+1/0)": {"r²SCAN": -0.47, "HSE06": -0.78, "DD-PBE0": -1.32, "HISS": -1.28, "HSE06, relaxed": -0.79}}, "correlation_energy_U_there,_the_second_electron's_level_less_the_first's_eV": {"r²SCAN": -0.57, "HSE06": -0.65, "DD-PBE0": -0.71, "HISS": -0.88, "HSE06, relaxed": -0.64}, "notes": ["At charge +2, the film doesn't go back once the defect is undone, but in r²SCAN stays 0.17 eV over where it began.", "At charge 0, the film doesn't go back once the defect is undone, but in r²SCAN stays 0.18 eV over where it began.", "In r²SCAN, the other charge is the stable one after that hop."], "note_on_the_runs": "A run of rough relaxations has up to four, with the time of all and the steps of the longest.", "run_times": ["rough r²SCAN relaxations of a search, in our DFT code, 37 runs (155 to 156 atoms): 56 to 1,072 s each on 4 vCPUs (AMD EPYC, Intel Xeon).", "relaxations with a learned potential, and not DFT, 2 runs (155 atoms): 5 to 7 s each on one shared H100.", "r²SCAN relaxation and single point, in our DFT code, 6 runs (155 to 156 atoms): 139 to 747 s each on 8 vCPUs (AMD EPYC, Intel Xeon).", "single points in HSE06, DD-PBE0, HISS, with the search for lower states, in our DFT code, 4 runs (155 to 156 atoms): 38 to 145 s each on one H100.", "HSE06 relaxation and single point, in our DFT code, 4 runs (155 to 156 atoms): 21 to 60 s each on one H100.", "the molecule O₂ in each method, in our DFT code (2 atoms): 43 s on one H200.", "r²SCAN force constants by finite differences, in our DFT code (156 atoms): 489 s on 8 vCPUs (Intel Xeon).", "single points in r²SCAN, HSE06, DD-PBE0, HISS, with the search for lower states, in our DFT code (156 atoms): 112 s on one H100.", "single points in HSE06, with the search for lower states, in our DFT code (156 atoms): 38 s on one H100."]}